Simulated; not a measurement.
{"formula": "BaMnF4", "space_group": "I4/mcm", "property": "band gap", "method": {"name": "HSE06, without phonons or spin–orbit coupling", "program": "dft"}, "notes": ["Excitations within a partly filled d shell can absorb light far below this gap.", "Coordinates of k are in the reciprocal axes of the conventional cell.", "The remaining notes are on the crystal's structure and ground state.", "r²SCAN+U can choose the wrong magnetic order, or give one to a crystal that really has none."], "values": {"band_gap_eV": 4.76, "gap_type": "indirect, but nearly direct", "valence_top_at": "zone-boundary point k = (0.5, 0.5, 0)", "conduction_bottom_at": "Γ", "least_direct_gap_eV": 4.77, "least_direct_gap_at": "Γ", "sizes_of_the_largest_moments_within_atomic_spheres_μB": {"Mn": 4.19}}, "measured": ["Measured on BaMnF4 (Cmc21): ordered moment 4.8 μB (for Mn, neutron diffraction)."], "structure": {"cell": {"a": 5.91, "c": 11.589}, "sites": [["Ba", "4a", 0, 0, 0.25], ["Mn", "4d", 0, 0.5, 0], ["F", "16l", 0.182, 0.682, 0.1184]], "relaxed_in": "r²SCAN+U (U = 1.7 eV on Mn)", "starting_structure": "a calculated one from the Open Quantum Materials Database"}, "ground_state": {"method": "r²SCAN+U", "program": "dft", "energy_above_hull_meV_per_atom": 81, "band_gap_eV": 3.6, "magnetic_order": "antiferromagnetic"}, "notes_on_the_results": {"notes": ["The remaining notes are on the crystal's structure and ground state.", "The crystal lies 81 meV per atom above another structure of this formula, a measured one (COD 2104461) in space group Cmc2_1."], "on_the_method": {"known_error": "We have no test on such salts of divalent manganese, and in our tests on ten ionic halides without moments, to which it gave 4 to 6 eV, HSE06 was 1.1 to 2.6 eV narrower than the measured band gap."}}, "run_times": {"this_property": ["HSE06 single point with band energies (12 atoms, 32 k-points, bands at 2 k-points, spin-polarised): 21 s on 16 vCPUs (Intel Xeon)."]}}